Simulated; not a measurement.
{"film": "NiAl", "face": "NiAl(100)", "precursor": "Ni(CH2CHCH2)Cp", "co_reactants": ["Al(CH3CH(CH2)CH3)3"], "abbreviations": {"CH3CH(CH2)CH3": "isobutyl, C4H9", "CpH": "cyclopentadiene, C5H6", "Cp": "cyclopentadienyl, C5H5"}, "about": "A calculated cycle of thermal atomic layer deposition (ALD), in growth on one face of the film itself, so it says nothing of nucleation on another material. Its values are calculated, and use a measurement only where they say so. The precursor and the process may never have been tried, and volatility wasn't calculated. * marks an adsorbed species, (g) a gas and (s) a solid. Formulas show which atoms are joined, and no multiple bonds.", "caveat": "In rev-vdW-DF2's tests of this slab with Cl, CO and an adatom, a finer k-mesh than the energies' moved an energy of adsorption by up to 0.02 eV (1.4%), a wider cell (where the site was the same) by 0.007 eV (0.4%), and more held layers by 0.03 eV (1.9%), where the percentages are of those energies' mean size.", "series": ["Thermal ALD on NiAl(100) with Al(CH3CH(CH2)CH3)3, in which the metal's precursor changes", "Thermal ALD on NiAl(100) from Ni(CH2CHCH2)Cp, in which the co-reactant changes", "Thermal ALD from Ni(CH2CHCH2)Cp and Al(CH3CH(CH2)CH3)3, in which the film or its face changes"], "conditions": "Ni(CH2CHCH2)Cp at 10 Pa for 2 s, then Al(CH3CH(CH2)CH3)3 at 100 Pa for 10 s, each followed by 5 s in vacuum.", "method": {"slab": "The slab was cut from the crystal at rev-vdW-DF2's lattice (a = 2.881 Å), and is 8.6 Å thick, with its lowest 57% of atoms held and Al outermost. In rev-vdW-DF2 its surface energy is 26% above that of the lowest face that was tried, (110), at chemical potentials midway between those of the film's equilibria with its two neighbouring solids.", "dft": "Plane-wave PAW DFT in our DFT code. Each adsorbed fragment and each step was calculated alone on a slab about 11 to 14 Å wide. Learned potentials proposed poses and paths, and rev-vdW-DF2 gave the structures and the adsorbates' harmonic vibrations. r²SCAN+rVV10, optB88-vdW and RPBE are single points on those. optB88-vdW is close kin to rev-vdW-DF2, so their agreement shows little. RPBE has no dispersion, and can leave a molecule unbound on those structures, which acts as a false barrier to its landing, so its kinetics means little for bulky precursors.", "network": "The steps were listed by rule: the loss of each ligand, the scissions of small fragments, chosen transfers of H and of ligands, and the ways to volatile products. A step outside that list may be faster. A metal complex or silane that any of our cycles doses is taken only in the pose in which it lands, even where a step makes it on the face. Some have a form that is lower by 0.2 to about 2 eV, so such a step can be far too slow. A larger ligand breaks down only by the one or two routes that a rough search with the learned potential PET-MAD found easiest, and takes H in one order. That choice matters: for one Ru precursor, adding other cycles' carbon fragments cut the growth 7 to 600 times, and the precursor's own deposition thousands of times. The co-reactant by itself runs on all this cycle's steps, which depend on the precursor's ligands, so its own deposit, and whether growth counts as self-limited, can differ greatly between cycles on one face.", "rates": "Harmonic transition-state theory, on the adsorbates' own modes less a saddle's lowest, with those under 50 cm⁻¹ raised to that, and ideal gases with their full entropy. There's no tunnelling, and equivalent paths count once. Diffusion and a molecule's landing in its adsorbed state are assumed to have no barrier. An atom joins or leaves a solid, with no barrier, as a bare adatom. On a flat face a lone one usually lies well above the solid, so the last ligand may leave more easily at a real step or island. A metal atom can also do so with one of the face's O, as at a kink, and in a further run with one halogen. Either can give etching, which may or may not be real. Where DFT's layers of a compound film's own elements, or of Al or Zn, gather into islands, atoms also pass straight between those and the solids, which can speed etching as well as growth, though a step's values are a lone adatom's. Other atoms first have to leave theirs.", "simulation": "Our own mean-field rate equations, with 15 sites a nm² and nothing fitted to measurements, ran from the clean face for up to 100 cycles. Residues can go on building up for thousands, so even a growth that isn't marked as still changing may later fall, or stop. By-products never return, one with a metal, Si or B but no C or H leaves no faster than its vapour pressure in that functional allows (where it isn't also a reactant, and the calculated solids and 100 Pa of O2 can make it up; RPBE's is often many powers of ten above the others', and can give false etching), and the face keeps its structure. In a cycle, residues stay on top and block the face, and a solid that their chemical potentials favour is only noted. The precursor was also run by itself, on the steps that all its cycles on this face share, and once more with its metal's carbides, nitrides, oxides and phosphides free to grow and one atomic layer of the film within reach. Any carbon of its own can also become graphite, with no barrier, in a third such run, and in no other. In those three its own O, and its N except on a nitride, are crowded as its other fragments are. No other solid has a surface of its own, so the model can miss the growth of an oxide that ends a real window. The cycles ended sooner only where they repeated exactly, or were very slow to integrate. Any others are marked as still changing if their deposit varied by over 5% plus 0.005 atoms a nm² in the last 30, unless they swing. A swing's mean can depend on the time steps. The metal and each calculated compound of the film's two elements can grow, with no barrier to nucleation or to mixing, though a bare metal atom reaches a compound only through its pure solid, and one atomic layer of the earlier film can react in each cycle, or in the whole of a reactant's run by itself. Many windows rest on that depth. Bare foreign adatoms that are under 1e-20 a site name no solid, unless the face also holds islands of them, or bare carbon chains.", "crowding": "A fragment's binding weakens as in DFT's layers of it, or of one with the same two or more atoms other than H, and steeply beyond the densest, which a small cell can make too sharp for a large ligand. Any other, and NH3, is raised by the layer's spreading pressure times its van der Waals footprint, and if it's volatile by at most its binding. Any attraction in DFT's layers is left out, unless single atoms gather into islands. A gas with a calculated vapour pressure counts as volatile above 1e-4 Pa, a sharp switch that can itself start or stop the growth. Only this cycle's own layers lend their curves, so another cycle on this face may crowd the same fragment differently. A molecule that may lie on top of the layer takes almost no room, so one that evaporates slowly can pile up past a layer. A metal complex's saddle is raised as its reactants are, and any other by the mean of its two sides. There are no hydrogen bonds between unlike species, so NH3 and H2O are hindered too much. In 5678 of our rev-vdW-DF2 calculations of a fragment or a saddle in a layer of another, made after this rule was chosen, the mean rise was 0.52 eV, and 0.80 eV by this rule, whose mean error was 0.50 eV (77% of the rises' mean size). 40% of those layers were of O, CO, Cl or F, and 75% on pure metals. A full layer can jam, since a step's products need their whole size in it, which can give a false lack of growth. Growth can be very sensitive to those sizes: making one residue 7% smaller cut one cycle's a hundredfold, and giving fragments that differ only in H their own sizes, in place of one, moved some onsets by over 200 K, in several functionals alike. The model also assumes that H crowds only H, that bare metal atoms crowd only each other, that a co-reactant's own O, N, halogen, Si, B, Al or Zn species crowd only each other (but for O beside a halide or oxide precursor), and that all the rest crowd each other. In DFT's layers those groups do crowd each other. The assumption stands in for a real layer's defects and for reactions on top of it, so the groups' amounts can add up to more than a real face holds. One further run has a single group. Where a layer was calculated in two cells, and its lone fragment binds more strongly in the wider one than in the narrower, that gain is left out, as is any smaller repulsion."}, "checks_against_measurements": ["This model missed our pass mark against published processes (70% of each outcome right, and temperatures within 50 K, better than guessing their median and 75% in order). So did an earlier version, whose cases guided its changes. It ran at its own doses, on flat faces, and is fitted to no case, but wasn't built blind to any. Growth counted, self-limited or not, at any temperature that the paper tried, unless one foreign solid stayed favoured. The figures are rev-vdW-DF2's. Its new cases are too few for a pass. Of 6 processes that grew the metal, it grew it in 3, but all of those are just old cases with one more dose. In 6 that grew an oxide or a nitride, it grew no metal, but nothing else either. For 7 precursors, its temperatures of decomposition were a mean 219 K from the published ones (42% of the absolute temperature; +162 K with its sign), or 120 K (23%; +40 K) if their carbon can become graphite, against 85 K for guessing their median. Many of the published ones are only upper bounds, and one is disputed. On the old cases, which are no test of the changes, it grew the metal in 19 of the 24 that did (RPBE in 4, and rev-vdW-DF2 in 2 if every adsorbate crowds every other), and wrongly in 3 of the 11 that didn't. It was off by 78 K (16%; +58 K) in 18 lowest reported temperatures of growth, against 47 K for guessing, and by 267 K (50%; +255 K) in 8 of decomposition, or 126 K (24%; +37 K) with graphite, against 86 K. Temperatures outside 50 to 650 °C count as those ends, and without graphite 9 of the 15 precursors didn't decompose below 650 °C. Most of the processes that grew the metal burn the ligands of Ru, Rh or Ir, and none confirms the model's growth from a chloride, or of a silicide or an aluminide.", "The model also missed our pass mark on published processes for Co, Cu, Ni, Pt, W and four nitrides, with no silicide or aluminide among them. They were listed beforehand, but the model was then changed after runs on closely related cycles, and a few weren't calculated. In rev-vdW-DF2 it grew the metal in 13 of 15 that did (7 if every adsorbate crowds every other, and 4 in RPBE), though two of those were only a Cu precursor's own decomposition. The count stayed at 13 until more of nitrogen's steps were added, which made it 14, but that came after these results had been seen, so the gain is no test. It grew the metal in just 2 of 12 more that had been set aside as poorer tests. It grew a conducting nitride in 2 of 10 that did, and only from 450 °C. Of 28 that gave an oxide, another nitride or nothing, it wrongly grew the conductor in 11 (4 with that crowding), and nothing in 14. With O₂ or O₃ as the only co-reactant, all 12 processes of Co, Cu, Ni and W really gave oxides, but it gave the metal in 7. It was off by a mean 122 K (23% of the absolute temperature; +89 K with its sign) in 11 lowest reported temperatures of growth, most of all on the nitrides, against 79 K for guessing their median. In 11 temperatures of decomposition, many only bounds and none on Cu or Ni, it was off by 264 K (51%; +264 K), or 135 K (26%; +84 K) with graphite, against 66 K. Those figures count as 650 °C the 2 that didn't grow below that, and the 7 that didn't decompose (1 with graphite).", "Against the tabulated enthalpies of 26 whole reactions of 12 precursors (halides, carbonyls and RuO₄), for each molecule of precursor, the mean absolute error was 1.57 eV (47% of the mean size) in rev-vdW-DF2, 1.59 (47%) in r²SCAN+rVV10, 1.94 (57%) in optB88-vdW and 1.76 (52%) in RPBE. Every one was too far uphill in every method, so the methods' spread doesn't show this error. VASP repeated three of them in all but RPBE, and was a further 0.05 to 0.36 eV uphill (2% to 13% of the error). In rev-vdW-DF2, 93 differences between them of over 0.3 eV (5.1 on average) were 15% off, and 95% had the right sign. So rev-vdW-DF2 missed our pass mark (0.5 eV and 15%). For 3 that burn two precursors' ligands, the mean absolute error was 5.53 eV (8.9% of the mean size) in rev-vdW-DF2, 4.46 (7.1%) in r²SCAN+rVV10, 5.67 (9.1%) in optB88-vdW and 4.88 (7.8%) in RPBE. So rev-vdW-DF2 missed our pass mark (the same).", "Against 15 barriers of small molecules on Ru, Rh, Ir and NiAl, derived from measurements (three are those of functionals that match molecular beams, one of them RPBE), the mean absolute error was 0.41 eV (46% of the mean size) in rev-vdW-DF2, 0.50 (55%) in r²SCAN+rVV10, 0.35 (39%) in optB88-vdW and 0.16 (18%) in RPBE. On average rev-vdW-DF2 put the 7 from the gas 0.56 eV (77%) too low, the 5 splittings on the surface 0.29 eV (31%) too low and the 3 recombinations 0.28 eV (22%) too high. In rev-vdW-DF2, 29 differences between them of over 0.2 eV (0.87 on average) were 58% off, and 86% had the right sign. So rev-vdW-DF2 missed our pass mark (0.2 eV and 25%, with differences under 50% off and 85% right in sign). RPBE met it. Trends between faces are barely tested. No measured case had a halogen, a precursor or a large ligand, or was on Mo or a silicide.", "Against 9 binding energies of H, O and small molecules on Ru, Rh and Ir, derived from measurements, the mean absolute error was 0.33 eV (29% of the mean size) in rev-vdW-DF2, 0.49 (43%) in r²SCAN+rVV10, 0.33 (29%) in optB88-vdW and 0.29 (25%) in RPBE. In rev-vdW-DF2, all of them were too strong. RPBE's error is mostly that of NH₃ and two alkanes, which it binds too weakly or not at all. In rev-vdW-DF2, 7 differences between them of over 0.2 eV (0.61 on average) were 25% off, and 100% had the right sign. So rev-vdW-DF2 missed our pass mark (0.2 eV and 25%, with differences under 50% off and 85% right in sign). Trends between faces are barely tested. No measured case had a halogen, a precursor or a large ligand, or was on Mo or a compound."], "this_network": {"fragments": 65, "steps": {"with a saddle": 90, "with no saddle on their lowest proposed path": 2, "with an estimated top": 2}, "layers": 12}, "how_steps_are_given": "Each functional's list is the reaction energy and the barrier (electronic, in eV), and log10 of the rate constant per second at 200, 300 and 400 °C. All are for the bare face, and count from reactants that lie apart, so crowding changes them. A rate is the constant times each reactant's coverage, and a landing's is for one site at its dose's pressure. The bonds and the prefactor are rev-vdW-DF2's, and the prefactor goes with the electronic barrier at 300 °C. The lists of fastest steps rank only scissions, chosen transfers and desorption, and not additions or most other reverse steps, which may be faster.", "cycle": {"simulation": "rev-vdW-DF2's at 225 °C", "outcome": "growth, with solid C favoured; the co-reactant by itself, from the clean face, goes on depositing its own metal", "its last cycle's balance for each Ni atom, to two figures, without traces but with side reactions, which an endless supply of gas can make huge": "3 Al(CH3CH(CH2)CH3)3(g) + Ni(CH2CHCH2)Cp(g) → 0.0097 Ni2Al3(s) + 0.013 Ni3Al4(s) + 0.94 NiAl(s) + 0.99 Al(CH3CH(CH2)CH3)2Cp(g) + Al(CH3CH(CH2)CH3)2(CH2CHCH2)(g) + 5.1 CH3C(CH2)CH3(g) + 2.6 H2(g)", "doubt": "For its gases to leave at 225 °C, the model's crowding has to weaken their binding: Al(CH3CH(CH2)CH3)2(CH2CHCH2)'s by at least 1.1 eV. On a real face they may stay, or react in another way.", "route": "One closed route along that cycle's net flows, for one unit of NiAl. Others run beside it, so its net reaction needn't be the balance.", "net": {"reaction": "3 Al(CH3CH(CH2)CH3)3(g) + Ni(CH2CHCH2)Cp(g) → NiAl(s) + Al(CH3CH(CH2)CH3)2Cp(g) + Al(CH3CH(CH2)CH3)2(CH2CHCH2)(g) + 5 CH3C(CH2)CH3(g) + 5/2 H2(g)", "electronic energy, and free energy at 200, 300 and 400 °C with each gas at 1 bar, in eV": {"rev-vdW-DF2": [1.3, -3.28, -4.09, -4.91], "r²SCAN+rVV10": [1.67, -2.92, -3.73, -4.55], "optB88-vdW": [1.4, -3.19, -4.0, -4.82], "RPBE": [0.51, -4.07, -4.88, -5.7]}, "agreement": "The functionals agree on the sign at 300 °C, where they differ by up to 1.15 eV, or 28% of its mean size.", "by_other_methods": {"about": "Enthalpy at 298 K, partly from measurement. The gases and the solid's free atoms are in each method, in Gaussians, with rev-vdW-DF2's vibrations. The atoms condense by their elements' measured enthalpies of sublimation (CRC Handbook, 2000), and a compound forms from its elements in rev-vdW-DF2. It has no spin–orbit coupling, whose lowering of a heavy atom would put deposition further downhill. No rate or simulation uses it. Against the tabulated enthalpies of 12 reductions of gaseous halides and oxides by H₂, the mean absolute error was 0.46 eV (20% of the mean size) in ωB97M-V, 0.55 (23%) in ωB97M(2) and 0.35 (15%) in CCSD(T). So ωB97M-V missed our pass mark (0.5 eV and 15%). On the 26 reactions by which the slabs' methods were checked, the mean absolute error was 0.72 eV (21% of the mean size) in ωB97M-V, 0.85 (25%) in ωB97M(2) and 0.32 (9.4%) in CCSD(T). On the 3 that burn ligands, the mean absolute error was 1.68 eV (2.7% of the mean size) in ωB97M-V, 1.68 (2.7%) in ωB97M(2) and 0.32 (2.1%) in CCSD(T) (on the 1 that gave a value). No scored case had Rh or Ir. The double hybrid ωB97M(2) can break down on Ni and Co complexes: it gives 4.0 eV for Ni(CO)4 → Ni + 4 CO, over twice CCSD(T)'s 1.9. No scored case had Co.", "enthalpy_at_25_°C_eV": {"CCSD(T)": 1.56, "ωB97M-V": 0.62, "ωB97M(2)": 2.65}}}, "doses": [{"dose": "Ni(CH2CHCH2)Cp", "sum": "Ni(CH2CHCH2)Cp(g) + 3 Al(CH3CH(CH2)CH3)* → NiAl(s) + Al(CH3CH(CH2)CH3)2Cp(g) + Al(CH3CH(CH2)CH3)(CH2CHCH2)*", "steps": [{"step": "Ni(CH2CHCH2)Cp(g) → Ni(CH2CHCH2)(Cp)*", "rev-vdW-DF2": [-3.69, 0.0, 3.8, 3.8, 3.7], "r²SCAN+rVV10": [-3.88, 0.0, 3.8, 3.8, 3.7], "optB88-vdW": [-3.78, 0.0, 3.8, 3.8, 3.7], "RPBE": [-1.91, 0.0, 3.8, 3.8, 3.7]}, {"step": "Ni(CH2CHCH2)(Cp)* → Ni(Cp)* + CH2CHCH2*", "rev-vdW-DF2": [-1.28, 0.13, 11.3, 11.5, 11.6], "r²SCAN+rVV10": [-1.33, 0.15, 11.1, 11.3, 11.5], "optB88-vdW": [-1.28, 0.11, 11.5, 11.7, 11.8], "RPBE": [-1.71, 0.19, 10.7, 11.0, 11.2], "bonds_at_the_saddle": "Ni–C 3.27 Å", "log10_prefactor": 12.6}, {"step": "Ni(Cp)* → Ni* + (Cp)*", "rev-vdW-DF2": [-0.01, 1.02, 2.1, 3.9, 5.2], "r²SCAN+rVV10": [0.29, 1.28, -0.7, 1.6, 3.2], "optB88-vdW": [-0.15, 0.91, 3.3, 4.9, 6.0], "RPBE": [0.19, 1.13, 1.0, 3.0, 4.4], "bonds_at_the_saddle": "Ni–C 2.11 Å", "log10_prefactor": 12.9}, {"step": "Al(CH3CH(CH2)CH3)* → Al* + CH3CH(CH2)CH3*", "rev-vdW-DF2": [-0.28, 0.68, 5.5, 6.7, 7.5], "r²SCAN+rVV10": [-0.34, 0.7, 5.3, 6.5, 7.4], "optB88-vdW": [-0.27, 0.74, 4.9, 6.2, 7.1], "RPBE": [0.06, 1.11, 1.0, 3.0, 4.4], "bonds_at_the_saddle": "Al–C 2.61 Å", "log10_prefactor": 12.7}, {"step": "Al(CH3CH(CH2)CH3)* + CH2CHCH2* → Al(CH3CH(CH2)CH3)(CH2CHCH2)*", "rev-vdW-DF2": [0.78, -0.6, 1.8, 3.5], "r²SCAN+rVV10": [0.75, 1.39, -1.4, 1.2, 2.9], "optB88-vdW": [0.82, 1.34, -0.9, 1.5, 3.3], "RPBE": [0.97, 1.45, -2.0, 0.6, 2.5], "bonds_at_the_saddle": "Al–C 2.39 Å", "log10_prefactor": 13.3}, {"step": "Al(CH3CH(CH2)CH3)* + (Cp)* → Al(CH3CH(CH2)CH3)(Cp)*", "note": "Its lowest proposed path had no saddle. Any further barrier is the height of a pose on that path over the lowest one.", "rev-vdW-DF2": [1.02, -0.5, 1.9, 3.6], "r²SCAN+rVV10": [1.16, 1.23, 0.0, 2.3, 3.8], "optB88-vdW": [0.99, 1.33, -1.1, 1.4, 3.1], "RPBE": [1.32, 1.45, -2.4, 0.3, 2.2], "log10_prefactor": 13.1}, {"step": "Al(CH3CH(CH2)CH3)(Cp)* + CH3CH(CH2)CH3* → Al(CH3CH(CH2)CH3)2(Cp)*", "rev-vdW-DF2": [0.48, -1.1, 1.2, 2.8], "r²SCAN+rVV10": [0.44, 1.03, 0.9, 2.8, 4.2], "optB88-vdW": [0.47, 1.3, -2.0, 0.4, 2.2], "RPBE": [0.66, 1.57, -4.9, -2.0, 0.1], "bonds_at_the_saddle": "Al–C 3.61 Å", "log10_prefactor": 11.8}, {"step": "Al(CH3CH(CH2)CH3)2(Cp)* → Al(CH3CH(CH2)CH3)2Cp(g)", "rev-vdW-DF2": [2.94, 2.94, -11.4, -5.8, -1.9], "r²SCAN+rVV10": [3.04, 3.04, -12.4, -6.6, -2.6], "optB88-vdW": [3.08, 3.08, -12.9, -7.0, -3.0], "RPBE": [0.83, 0.83, 11.1, 12.8, 13.1], "log10_prefactor": 20.1}, {"step": "Ni* → Ni(s)", "reaction_energy_eV": {"rev-vdW-DF2": 0.21, "r²SCAN+rVV10": -0.05, "optB88-vdW": 0.28, "RPBE": 0.38}}, {"step": "2/3 Ni(s) + Al* → 1/3 Ni2Al3(s)", "times": "3/2", "reaction_energy_eV": {"rev-vdW-DF2": -0.52, "r²SCAN+rVV10": -0.55, "optB88-vdW": -0.47, "RPBE": -0.51}}, {"step": "Ni2Al3(s) → 2 NiAl(s) + Al*", "times": "1/2", "reaction_energy_eV": {"rev-vdW-DF2": -0.03, "r²SCAN+rVV10": -0.02, "optB88-vdW": 0.0, "RPBE": -0.05}}]}, {"dose": "Al(CH3CH(CH2)CH3)3", "sum": "3 Al(CH3CH(CH2)CH3)3(g) + Al(CH3CH(CH2)CH3)(CH2CHCH2)* → Al(CH3CH(CH2)CH3)2(CH2CHCH2)(g) + 3 Al(CH3CH(CH2)CH3)* + 5 CH3C(CH2)CH3(g) + 5/2 H2(g)", "steps": [{"step": "Al(CH3CH(CH2)CH3)3(g) → Al(CH3CH(CH2)CH3)3*", "times": "3", "rev-vdW-DF2": [-1.78, 0.0, 4.8, 4.7, 4.7], "r²SCAN+rVV10": [-1.91, 0.0, 4.8, 4.7, 4.7], "optB88-vdW": [-1.93, 0.0, 4.8, 4.7, 4.7], "RPBE": [0.15, 0.15, -3.0, -2.7, -2.4]}, {"step": "Al(CH3CH(CH2)CH3)3* → Al(CH3CH(CH2)CH3)2* + CH3CH(CH2)CH3*", "times": "3", "rev-vdW-DF2": [-0.98, 0.03, 12.3, 12.3, 12.4], "r²SCAN+rVV10": [-1.02, 0.07, 11.8, 12.0, 12.1], "optB88-vdW": [-0.91, 0.02, 12.4, 12.4, 12.5], "RPBE": [-1.28, 0.0, 13.0, 12.9, 12.9], "bonds_at_the_saddle": "Al–C 2.56 Å", "log10_prefactor": 12.6}, {"step": "Al(CH3CH(CH2)CH3)2* → Al(CH3CH(CH2)CH3)* + CH3CH(CH2)CH3*", "times": "3", "rev-vdW-DF2": [-0.84, 0.16, 10.9, 11.2, 11.5], "r²SCAN+rVV10": [-0.83, 0.22, 10.3, 10.7, 11.0], "optB88-vdW": [-0.87, 0.14, 11.2, 11.4, 11.6], "RPBE": [-1.08, 0.1, 11.6, 11.8, 11.9], "bonds_at_the_saddle": "Al–C 2.68 Å", "log10_prefactor": 12.7}, {"step": "Al(CH3CH(CH2)CH3)(CH2CHCH2)* + CH3CH(CH2)CH3* → Al(CH3CH(CH2)CH3)2(CH2CHCH2)*", "rev-vdW-DF2": [0.6, 1.03, 0.8, 2.7, 4.1], "r²SCAN+rVV10": [0.57, 1.09, 0.1, 2.2, 3.6], "optB88-vdW": [0.55, 0.99, 1.2, 3.1, 4.4], "RPBE": [0.96, -2.2, 0.3, 2.0], "bonds_at_the_saddle": "Al–C 2.68 Å", "log10_prefactor": 11.8}, {"step": "Al(CH3CH(CH2)CH3)2(CH2CHCH2)* → Al(CH3CH(CH2)CH3)2(CH2CHCH2)(g)", "rev-vdW-DF2": [3.05, 3.05, -13.4, -7.6, -3.6], "r²SCAN+rVV10": [3.25, 3.25, -15.5, -9.3, -5.1], "optB88-vdW": [3.18, 3.18, -14.8, -8.8, -4.6], "RPBE": [1.13, 1.13, 7.1, 9.3, 10.8], "log10_prefactor": 19.2}, {"step": "CH3CH(CH2)CH3* → CH3C(CH2)CH3* + H*", "times": "5", "rev-vdW-DF2": [-0.3, 0.74, 6.1, 7.4, 8.2], "r²SCAN+rVV10": [-0.28, 0.78, 5.7, 7.0, 7.9], "optB88-vdW": [-0.36, 0.73, 6.2, 7.4, 8.3], "RPBE": [-0.08, 0.82, 5.3, 6.7, 7.6], "bonds_at_the_saddle": "C–H 2.00 Å", "log10_prefactor": 13.9}, {"step": "CH3C(CH2)CH3* → CH3C(CH2)CH3(g)", "times": "5", "rev-vdW-DF2": [1.6, 1.6, 0.7, 3.6, 5.6], "r²SCAN+rVV10": [1.68, 1.68, -0.3, 2.8, 4.9], "optB88-vdW": [1.67, 1.67, -0.1, 2.9, 5.0], "RPBE": [0.68, 0.68, 10.4, 11.6, 12.4], "log10_prefactor": 17.6}, {"step": "2 H* → H2*", "times": "5/2", "rev-vdW-DF2": [1.0, 1.2, 0.7, 2.9, 4.5], "r²SCAN+rVV10": [1.13, 1.35, -0.9, 1.6, 3.4], "optB88-vdW": [1.07, 1.28, -0.2, 2.2, 3.9], "RPBE": [0.84, 1.16, 1.1, 3.3, 4.8], "bonds_at_the_saddle": "H–H 0.83 Å", "log10_prefactor": 13.5}, {"step": "H2* → H2(g)", "times": "5/2", "rev-vdW-DF2": [0.04, 0.04, 11.3, 11.2, 11.1], "r²SCAN+rVV10": [0.03, 0.03, 11.4, 11.3, 11.2], "optB88-vdW": [0.05, 0.05, 11.2, 11.1, 11.0], "RPBE": [0.0, 0.0, 11.7, 11.5, 11.4], "log10_prefactor": 11.5}]}]}, "competing_reactions": {"fastest_steps_of_each_reactant_and_ligand": {"Ni(CH2CHCH2)(Cp)*": [{"step": "Ni(CH2CHCH2)(Cp)* → Ni(Cp)* + CH2CHCH2*", "values": "as above"}, {"step": "Ni(CH2CHCH2)(Cp)* → Ni(CH2CHCH2)* + (Cp)*", "rev-vdW-DF2": [-1.24, 0.18, 10.4, 10.9, 11.2], "r²SCAN+rVV10": [0.18, 10.4, 10.9, 11.2], "optB88-vdW": [-1.22, 0.18, 10.5, 10.9, 11.2], "RPBE": [-1.4, 0.02, 12.1, 12.3, 12.4], "bonds_at_the_saddle": "Ni–C 2.69 Å", "log10_prefactor": 12.5}, {"step": "Ni(CH2CHCH2)(Cp)* → Ni(CH2CHCH)(Cp)* + H*", "rev-vdW-DF2": [-0.39, 0.78, 5.1, 6.4, 7.3], "r²SCAN+rVV10": [-0.42, 0.88, 4.0, 5.5, 6.6], "optB88-vdW": [-0.43, 0.75, 5.4, 6.7, 7.5], "RPBE": [-0.36, 0.68, 6.1, 7.2, 8.0], "bonds_at_the_saddle": "C–H 1.42 Å", "log10_prefactor": 13.3}, {"step": "Ni(CH2CHCH2)(Cp)* → Ni(CH2CHCH2)Cp(g)", "rev-vdW-DF2": [3.69, 3.69, -21.4, -14.4, -9.6], "r²SCAN+rVV10": [3.88, 3.88, -23.5, -16.1, -11.0], "optB88-vdW": [3.78, 3.78, -22.4, -15.2, -10.2], "RPBE": [1.91, 1.91, -2.5, 1.2, 3.7], "log10_prefactor": 18.0}], "Al(CH3CH(CH2)CH3)3*": [{"step": "Al(CH3CH(CH2)CH3)3* → Al(CH3CH(CH2)CH3)2* + CH3CH(CH2)CH3*", "values": "as above"}, {"step": "Al(CH3CH(CH2)CH3)3* → Al(CH3CH(CH2)CH3)3(g)", "rev-vdW-DF2": [1.78, 1.78, 0.2, 3.5, 5.8], "r²SCAN+rVV10": [1.91, 1.91, -1.2, 2.4, 4.8], "optB88-vdW": [1.93, 1.93, -1.4, 2.2, 4.6], "RPBE": [-0.15, 0.0, 13.0, 13.1, 13.1], "log10_prefactor": 19.2}], "CH2CHCH2*": [{"step": "CH2CHCH2* → CH2CHCH* + H*", "rev-vdW-DF2": [-0.01, 1.28, 1.6, 3.7, 5.2], "r²SCAN+rVV10": [0.04, 1.34, 1.0, 3.2, 4.8], "optB88-vdW": [-0.06, 1.29, 1.4, 3.6, 5.1], "RPBE": [0.08, 1.29, 1.5, 3.6, 5.1], "bonds_at_the_saddle": "C–H 1.57 Å", "log10_prefactor": 15.0}], "(Cp)*": [{"step": "(Cp)* → cyclo[CCHCHCHCH]* + H*", "rev-vdW-DF2": [0.23, 1.55, -2.0, 0.6, 2.5], "r²SCAN+rVV10": [0.15, 1.56, -2.1, 0.6, 2.5], "optB88-vdW": [0.21, 1.63, -2.8, 0.0, 1.9], "RPBE": [0.24, 1.66, -3.2, -0.3, 1.7], "bonds_at_the_saddle": "C–H 1.52 Å", "log10_prefactor": 14.3}, {"step": "(Cp)* → CHCHCHCHCH*", "rev-vdW-DF2": [0.13, 1.61, -3.2, -0.3, 1.8], "r²SCAN+rVV10": [0.11, 1.66, -3.7, -0.7, 1.4], "optB88-vdW": [0.05, 1.55, -2.5, 0.3, 2.3], "RPBE": [0.16, 1.61, -3.2, -0.3, 1.8], "bonds_at_the_saddle": "C–C 2.47 Å", "log10_prefactor": 13.9}], "CH3CH(CH2)CH3*": [{"step": "CH3CH(CH2)CH3* → CH3C(CH2)CH3* + H*", "values": "as above"}]}, "the_precursor_alone": {"about": "One dose and purge of the precursor on the clean face at 400 °C, in rev-vdW-DF2's simulation.", "gases_given_off_less_taken_up_per_nm2": {"H2(g)": 4.8, "Ni(CH2CHCH2)Cp(g)": -4.7, "AlCp(g)": 4.1, "C2H2(g)": 0.69, "CpH(g)": 0.3, "CH3CHCH2(g)": 0.071}, "left_on_each_nm2": {"Ni*": 7.2, "CHCHCH*": 4.0, "C*": 0.68, "Al(Cp)*": 0.27, "CHCHCHCCH*": 0.079}, "one_of_its_routes": "5/2 NiAl(s) + Ni(CH2CHCH2)Cp(g) → 1/2 Ni5Al3(s) + AlCp(g) + Ni* + CHCHCH* + H2(g)", "steps": [{"step": "Ni(CH2CHCH2)Cp(g) → Ni(CH2CHCH2)(Cp)*", "values": "as above"}, {"step": "Ni(CH2CHCH2)(Cp)* → Ni(CH2CHCH2)* + (Cp)*", "values": "as above"}, {"step": "Ni(CH2CHCH2)* → Ni(CH2CHCH)* + H*", "rev-vdW-DF2": [-0.04, 0.85, 5.7, 7.0, 7.9], "r²SCAN+rVV10": [-0.02, 0.91, 5.0, 6.4, 7.4], "optB88-vdW": [-0.12, 0.84, 5.7, 7.0, 7.9], "RPBE": [-0.03, 0.93, 4.8, 6.2, 7.3], "bonds_at_the_saddle": "C–H 1.66 Å", "log10_prefactor": 14.4}, {"step": "Ni(CH2CHCH)* → Ni* + CH2CHCH*", "rev-vdW-DF2": [-0.01, 0.45, 8.5, 9.3, 9.9], "r²SCAN+rVV10": [0.32, 0.66, 6.3, 7.5, 8.3], "optB88-vdW": [-0.15, 0.37, 9.4, 10.0, 10.5], "RPBE": [-0.01, 0.5, 8.0, 8.9, 9.5], "bonds_at_the_saddle": "Ni–C 2.71 Å", "log10_prefactor": 13.3}, {"step": "CH2CHCH* → CHCHCH* + H*", "rev-vdW-DF2": [-0.62, 0.88, 5.4, 6.9, 7.9], "r²SCAN+rVV10": [-0.79, 0.89, 5.3, 6.8, 7.8], "optB88-vdW": [-0.67, 0.88, 5.5, 6.9, 7.9], "RPBE": [-0.6, 0.88, 5.4, 6.9, 7.9], "bonds_at_the_saddle": "C–H 1.64 Å", "log10_prefactor": 14.6}, {"step": "2 H* → H2*", "values": "as above"}, {"step": "H2* → H2(g)", "values": "as above"}, {"step": "5/2 NiAl(s) → 1/2 Ni5Al3(s) + Al*", "reaction_energy_eV": {"rev-vdW-DF2": 0.49, "r²SCAN+rVV10": 0.64, "optB88-vdW": 0.39, "RPBE": 0.51}}, {"step": "Al* + (Cp)* → Al(Cp)*", "rev-vdW-DF2": [0.95, 1.54, -3.4, -0.5, 1.5], "r²SCAN+rVV10": [1.11, 1.71, -5.2, -2.1, 0.2], "optB88-vdW": [0.94, 1.53, -3.3, -0.5, 1.5], "RPBE": [1.07, 1.58, -3.8, -0.9, 1.2], "bonds_at_the_saddle": "Al–C 2.66 Å", "log10_prefactor": 13.0}, {"step": "Al(Cp)* → AlCp(g)", "rev-vdW-DF2": [2.57, 2.57, -9.3, -4.5, -1.2], "r²SCAN+rVV10": [2.79, 2.79, -11.6, -6.4, -2.8], "optB88-vdW": [2.61, 2.61, -9.7, -4.8, -1.4], "RPBE": [1.37, 1.37, 3.5, 6.0, 7.8], "log10_prefactor": 18.1}]}, "by_thermodynamics": {"about": "Each reactant's most favourable overall reaction by itself or with the film, whatever its rate, among the calculated solids and this network's gases, by rev-vdW-DF2's free energy at 300 °C.", "Ni(CH2CHCH2)Cp": {"reaction": "3/2 NiAl(s) + Ni(CH2CHCH2)Cp(g) → 1/2 Ni5Al3(s) + 11/2 C(s) + 5/2 CH4(g)", "electronic energy, and free energy at 200, 300 and 400 °C with each gas at 1 bar, in eV": {"rev-vdW-DF2": [-4.69, -5.39, -5.53, -5.65], "r²SCAN+rVV10": [-4.73, -5.43, -5.56, -5.68], "optB88-vdW": [-4.82, -5.52, -5.65, -5.78], "RPBE": [-3.86, -4.56, -4.69, -4.82]}, "agreement": "The functionals agree on the sign at 300 °C, where they differ by up to 0.96 eV, or 18% of its mean size."}, "Al(CH3CH(CH2)CH3)3": {"reaction": "2 NiAl(s) + Al(CH3CH(CH2)CH3)3(g) → Ni2Al3(s) + 21/4 C(s) + 27/4 CH4(g)", "electronic energy, and free energy at 200, 300 and 400 °C with each gas at 1 bar, in eV": {"rev-vdW-DF2": [-3.13, -6.94, -7.64, -8.32], "r²SCAN+rVV10": [-3.15, -6.96, -7.66, -8.35], "optB88-vdW": [-3.13, -6.94, -7.64, -8.32], "RPBE": [-3.36, -7.17, -7.88, -8.56]}, "agreement": "The functionals agree on the sign at 300 °C, where they differ by up to 0.24 eV, or 3% of its mean size."}}, "decomposition_in_the_gas": {"method": "Single points in Gaussian bases in our DFT code, on PBE0-D3(BJ) structures, for the single steps that a search with the learned potential OrbMol-v2 found likeliest. Saddles have transition-state theory's rates, and bonds that break without one a ceiling, from rejoining at every collision. The rates are for 10 Pa of the vapour in 100 Pa of N2, and are forward ones alone, so less is lost where the products rejoin. Surfaces, chains and routes of several steps aren't counted, and can be far faster. Against 5 measured rates of silanes' and aluminium alkyls' eliminations at high pressure, the rates were off by a mean factor of 18.1 in ωB97M-V, 19.8 in PBE0-D3(BJ) and 86.0 in r²SCAN-D4. As free-energy barriers, in ωB97M-V, 8 differences between them of over 0.2 eV (0.68 on average) were 29% off, and 100% had the right sign. So ωB97M-V missed our pass mark (tenfold, with differences under 50% off and 85% right in sign). No transition metal's rate was checked, nor the slowing at low pressure. These rates aren't in the simulation.", "Ni(CH2CHCH2)Cp": {"fastest_at_400_°C": "Ni(CH2CHCH2)Cp → NiHCp + CH2CCH2", "doubts": ["Some of these results are doubtful; see the notes after them."], "log10 of a ceiling on the calculated channels' forward rate per second at 200, 300 and 400 °C": {"ωB97M-V": [-7.3, -2.6, 0.7], "PBE0-D3(BJ)": [-8.6, -3.6, -0.2], "r²SCAN-D4": [-12.4, -6.8, -2.9], "ωB97M(2)": [-23.1, -15.6, -10.4], "CCSD(T)": [-15.0, -8.9, -4.7]}, "notes_on_the_results": {"doubts": ["The fastest channel, Ni(CH2CHCH2)Cp → NiHCp + CH2CCH2, needs a change of spin, so its real rate may be lower by many powers of ten.", "ωB97M-V's energy of Ni(CH2CHCH2)Cp → NiHCp + CH2CCH2 is 70 kJ/mol below CCSD(T)'s 337 (both electronic), so the main value is unsure.", "The energy of Ni(CH2CHCH2)Cp → NiHCp + CH2CCH2 by ωB97M(2) lies 97 kJ/mol outside the other functionals' 267 to 313 (all electronic). Either side may be wrong."]}}, "Al(CH3CH(CH2)CH3)3": {"fastest_at_400_°C": "Al(CH3CH(CH2)CH3)3 → AlH(CH3CH(CH2)CH3)2 + CH3C(CH2)CH3", "doubts": ["Some of these results are doubtful; see the notes after them."], "log10 of the calculated channels' forward rate per second at 200, 300 and 400 °C": {"ωB97M-V": [1.4, 3.6, 5.1], "PBE0-D3(BJ)": [2.2, 4.3, 5.7], "r²SCAN-D4": [3.6, 5.4, 6.4], "ωB97M(2)": [1.1, 3.3, 4.9], "CCSD(T)": [1.1, 3.3, 4.9]}, "notes_on_the_results": {"doubts": ["This molecule is one of the check's. At 140 °C and high pressure, ωB97M-V's rate for single molecules is 280 times too fast."]}}}}, "simulated_growth": {"about": "Simulated every 25 °C. Growth is the metal's atoms a nm² in the last cycle, and counts from 0.15. It's unlimited, as in chemical vapour deposition, if it's over 30 or if a dose of the precursor by itself still deposits over a quarter as much after 200 to 1,900 s of it, on the shared steps, which lack any traps or routes that this cycle's add. That deposit may then still be changing, by tenfold or more. What one reactant deposits otherwise is named at about that share, and etching is a net loss of the metal. Such rates assume an endless supply of gas. Self-limited growth needn't be saturated, since the cycle may clear the residues that stop a reactant by itself. A window is where growth is self-limited, the metal's share of the deposit is within 9 at.% of the film's, the precursor doesn't go on depositing with its residues, and no foreign solid is named. One is named only if it's favoured at the end of every dose (in unlimited growth, of the precursor's), among the elements and the incomplete set of compounds, nearly all binary, that were calculated. The face also has to hold over one atom a nm² of each of its foreign elements, even if only in whole ligands, so a solid may be favoured within a window too. Of several, the one that gains most for each of its atoms is named, though another may be more stable. Where the cycles swing, and no solid passes that test in all of them, one that passes it in over half of them is named. All four functionals put every checked deposition from a halide, a carbonyl or RuO4 too far uphill, by about half of its enthalpy's mean size, so a lack of growth, or etching, may be false even where they agree.", "doubt": "Any metal from the precursor by itself grows at this compound face's rates, though it would soon cover the face, so such growth may be false. As the precursor lands, a ligand already lets go of much of its hold on the metal, so its binding includes that, and its first barriers aren't those of the whole molecule. Whether a search finds such a form is partly chance, and can make similar precursors' binding differ by over 2 eV. The precursor's carbon has no sink in the model's main runs, so any that stays shuts the face, and limits the growth by assumption. A lack of deposition by the precursor alone, or a window's upper end, is therefore no sign that it's stable. In the other limit, if its carbon can also become graphite with no barrier, which may be too easy, the precursor alone first goes on depositing at 450 °C in rev-vdW-DF2. Only bare C atoms and chains become graphite, so any other fragments can jam the face, and delay that by over 100 K. At 50 °C in r²SCAN+rVV10; 350 °C in optB88-vdW the cycles don't settle, but swing, and their mean is given. Such swings need the model's uniform layer, and may not be real. In rev-vdW-DF2 at 350 to 375 °C a dose converts or removes nearly all of the main solid in the one layer within reach, so with a deeper reach it might go on.", "rev-vdW-DF2": {"outcomes": {"50 °C": "no growth of NiAl; the co-reactant by itself, from the clean face, goes on depositing its own metal", "75 to 200 °C": "no growth of NiAl, with solid C favoured; the co-reactant by itself, from the clean face, goes on depositing its own metal", "225 °C": "growth, with solid C favoured; the co-reactant by itself, from the clean face, goes on depositing its own metal", "250 to 275 °C": "no growth of NiAl, with solid C favoured; the co-reactant by itself, from the clean face, goes on depositing its own metal", "300 to 325 °C": "growth, with solid C favoured; the co-reactant by itself, from the clean face, goes on depositing its own metal", "350 to 375 °C": "growth, off the film's composition, with solid C favoured; a dose converts or removes nearly all of the main solid within reach, so the amounts may depend on that assumed depth; the co-reactant by itself, from the clean face, goes on depositing its own metal", "400 °C": "no growth of NiAl, with solid C favoured; the co-reactant by itself, from the clean face, goes on depositing its own metal", "425 to 450 °C": "growth, off the film's composition, with solid C favoured; a dose converts or removes nearly all of the main solid within reach, so the amounts may depend on that assumed depth; the co-reactant by itself, from the clean face, goes on depositing its own metal", "475 to 575 °C": "the cycles deposit an excess of the co-reactant's metal, off the film's composition, with solid C favoured; a dose converts or removes nearly all of the main solid within reach, so the amounts may depend on that assumed depth; the co-reactant by itself, from the clean face, goes on depositing its own metal", "600 to 625 °C": "the cycles deposit an excess of the co-reactant's metal, off the film's composition, with solid C favoured; a dose converts or removes nearly all of the main solid within reach, so the amounts may depend on that assumed depth; the co-reactant by itself, from the clean face, goes on depositing its own metal; the precursor by itself deposits more if its residues can form Ni3C (which is unstable to its elements at 300 °C, and so stands for an impure film)", "650 °C": "unlimited growth, off the film's composition, with solid C favoured; a dose converts or removes nearly all of the main solid within reach, so the amounts may depend on that assumed depth; the co-reactant by itself, from the clean face, goes on depositing its own metal; the precursor by itself deposits more if its residues can form Ni3C (which is unstable to its elements at 300 °C, and so stands for an impure film)"}, "°C": [100, 150, 200, 250, 300, 350, 400], "Ni in a cycle": [0, 0, 0, 0.14, 0.2, 2.8, 0.0069], "Al in a cycle": [0, 0, 0, 0.14, 0.27, 4.1, 0], "Ni from the precursor alone, with no sink for its carbon": [0, 0, 0, 0, 0, -0.0083, 0], "Ni from the precursor alone, if its residues can form solids, and its carbon graphite, with no barrier": [0, 0, 0, 0, 0, -0.034, 0.026], "atoms from Al(CH3CH(CH2)CH3)3 alone, in one dose after a long exposure of the clean face": [43, 180, 280, 440, 960, 10000, 45000], "still_changing_in_the_last_cycle": "125, 225 to 300 and 425 °C", "earlier_cycles_that_did_grow_where_the_last_doesn't,_if_ten_or_more": {"250 °C": 92, "275 °C": 81, "400 °C": 16}, "where_the_layer_swings_from_cycle_to_cycle_so_that_the_last_ones'_mean_is_given": "450 to 475 °C", "C left in broken ligands by its first dose": [9.6, 10, 12, 13, 14, 14, 13], "at_200_°C_where_the_cycles_give_no_growth": {"left_on_each_nm2": {"Al*": 6.2, "CHCHCH*": 4.6, "Al(CH2CHCH2)*": 2.9}, "most_limiting_step": "The face is still slowly filling with C, of which the doses remove less than they bring."}}, "r²SCAN+rVV10": {"outcomes": {"50 to 75 °C": "no growth of NiAl; the co-reactant by itself, from the clean face, goes on depositing its own metal", "100 °C": "no growth of NiAl, with solid C favoured; the co-reactant by itself, from the clean face, goes on depositing its own metal", "125 °C": "no growth of NiAl, with solid Al4C3 favoured; the co-reactant by itself, from the clean face, goes on depositing its own metal", "150 to 325 °C": "no growth of NiAl, with solid C favoured; the co-reactant by itself, from the clean face, goes on depositing its own metal", "350 to 425 °C": "growth, off the film's composition, with solid C favoured; the co-reactant by itself, from the clean face, goes on depositing its own metal", "450 °C": "the cycles deposit an excess of the co-reactant's metal, off the film's composition, with solid Al4C3 favoured; the co-reactant by itself, from the clean face, goes on depositing its own metal", "475 to 600 °C": "the cycles deposit an excess of the co-reactant's metal, off the film's composition, with solid Al4C3 favoured; a dose converts or removes nearly all of the main solid within reach, so the amounts may depend on that assumed depth; the co-reactant by itself, from the clean face, goes on depositing its own metal", "625 °C": "the cycles deposit an excess of the co-reactant's metal, off the film's composition, with solid Al4C3 favoured; a dose converts or removes nearly all of the main solid within reach, so the amounts may depend on that assumed depth; the co-reactant by itself, from the clean face, goes on depositing its own metal; the precursor by itself deposits more if its residues can form Ni3C (which is unstable to its elements at 300 °C, and so stands for an impure film)", "650 °C": "the cycles deposit an excess of the co-reactant's metal, off the film's composition, with solid C favoured; a dose converts or removes nearly all of the main solid within reach, so the amounts may depend on that assumed depth; the co-reactant by itself, from the clean face, goes on depositing its own metal; the precursor by itself deposits more if its residues can form Ni3C (which is unstable to its elements at 300 °C, and so stands for an impure film)"}, "°C": [100, 150, 200, 250, 300, 350, 400], "Ni in a cycle": [0, 0.0058, 0.01, 0.0099, 0.05, 0.38, 1.4], "Al in a cycle": [0, 0, 0, 0.02, 0.071, 0.56, 2.2], "Ni from the precursor alone, with no sink for its carbon": [0, 0, 0, 0, 0, 0, 0.0055], "Ni from the precursor alone, if its residues can form solids, and its carbon graphite, with no barrier": [0, 0, 0, 0, 0, 0, 0.016], "atoms from Al(CH3CH(CH2)CH3)3 alone, in one dose after a long exposure of the clean face": [26, 110, 490, 620, 1500, 3300, 36000], "still_changing_in_the_last_cycle": "200, 250 to 275 and 400 to 425 °C", "earlier_cycles_that_did_grow_where_the_last_doesn't,_if_ten_or_more": {"250 °C": 13, "325 °C": 49}, "where_the_layer_swings_from_cycle_to_cycle_so_that_the_last_ones'_mean_is_given": "50 °C", "C left in broken ligands by its first dose": [9.6, 10, 11, 13, 14, 14, 14], "at_325_°C_where_the_cycles_give_no_growth": {"left_on_each_nm2": {"CHCHCH*": 4.1, "Al*": 4.0, "Al(CH3CH(CH2)CH3)*": 3.2, "CHCHCHCCH*": 0.51}, "most_limiting_step": "cyclo[CCHCHCHCH]* + H* → (Cp)*, in the dose and purge of Al(CH3CH(CH2)CH3)3. Its barrier on the bare face is 1.41 eV. Made ten times faster both ways, it raises the growth a few cycles later from 0.14 to 1.6, the most of 15 tried that pile up no residue. Over the last 20 of 200 more cycles the mean growth is 0.37 with that haste, and 0.13 without."}}, "optB88-vdW": {"outcomes": {"50 °C": "no growth of NiAl; the co-reactant by itself, from the clean face, goes on depositing its own metal", "75 °C": "no growth of NiAl, with solid C favoured; the co-reactant by itself, from the clean face, goes on depositing its own metal", "100 °C": "no growth of NiAl, with solid Al4C3 favoured; the co-reactant by itself, from the clean face, goes on depositing its own metal", "125 to 175 °C": "no growth of NiAl, with solid C favoured; the co-reactant by itself, from the clean face, goes on depositing its own metal", "200 to 225 °C": "growth, off the film's composition, with solid C favoured; the co-reactant by itself, from the clean face, goes on depositing its own metal", "250 to 300 °C": "growth, with solid C favoured; the co-reactant by itself, from the clean face, goes on depositing its own metal", "325 °C": "growth, with solid C favoured; a dose converts or removes nearly all of the main solid within reach, so the amounts may depend on that assumed depth; the co-reactant by itself, from the clean face, goes on depositing its own metal", "350 to 400 °C": "growth, off the film's composition, with solid C favoured; a dose converts or removes nearly all of the main solid within reach, so the amounts may depend on that assumed depth; the co-reactant by itself, from the clean face, goes on depositing its own metal", "425 °C": "growth, off the film's composition, with solid C favoured; the co-reactant by itself, from the clean face, goes on depositing its own metal", "450 °C": "no growth of NiAl, with solid C favoured; the co-reactant by itself, from the clean face, goes on depositing its own metal", "475 to 550 °C": "the equations couldn't be integrated", "575 °C": "the cycles deposit an excess of the co-reactant's metal, off the film's composition, with solid C favoured; a dose converts or removes nearly all of the main solid within reach, so the amounts may depend on that assumed depth; the co-reactant by itself, from the clean face, goes on depositing its own metal", "600 to 625 °C": "the cycles deposit an excess of the co-reactant's metal, off the film's composition, with solid C favoured; a dose converts or removes nearly all of the main solid within reach, so the amounts may depend on that assumed depth; the co-reactant by itself, from the clean face, goes on depositing its own metal; the precursor by itself deposits more if its residues can form Ni3C (which is unstable to its elements at 300 °C, and so stands for an impure film)", "650 °C": "unlimited growth, off the film's composition, with solid C favoured; a dose converts or removes nearly all of the main solid within reach, so the amounts may depend on that assumed depth; the co-reactant by itself, from the clean face, goes on depositing its own metal; the precursor by itself deposits more if its residues can form Ni3C (which is unstable to its elements at 300 °C, and so stands for an impure film)"}, "°C": [100, 150, 200, 250, 300, 350, 400], "Ni in a cycle": [0, 0, 0.54, 1.2, 1.1, 2.4, 3.3], "Al in a cycle": [0, 0, 0, 1.2, 1.2, 3.5, 5.0], "Ni from the precursor alone, with no sink for its carbon": [-0.0077, 0, 0, 0, 0, -0.0096, 0], "Ni from the precursor alone, if its residues can form solids, and its carbon graphite, with no barrier": [-0.0077, 0, 0, 0, 0, 0.017, 0.061], "atoms from Al(CH3CH(CH2)CH3)3 alone, in one dose after a long exposure of the clean face": [27, 210, 240, 440, 1000, 4900, 28000], "still_changing_in_the_last_cycle": "200 to 300 and 450 °C", "where_the_layer_swings_from_cycle_to_cycle_so_that_the_last_ones'_mean_is_given": "350 °C", "C left in broken ligands by its first dose": [6.8, 10, 13, 14, 14, 14, 13], "at_175_°C_where_the_cycles_give_no_growth": {"left_on_each_nm2": {"Al*": 6.1, "CHCHCH*": 4.7, "Al(CH2CHCH2)*": 2.9, "H*": 0.067}, "most_limiting_step": "The face is still slowly filling with C, of which the doses remove less than they bring."}}, "RPBE": {"outcomes": {"50 to 75 °C": "no growth of NiAl", "100 to 325 °C": "no growth of NiAl, with solid C favoured", "350 to 450 °C": "no growth of NiAl, with solid C favoured; the co-reactant by itself, from the clean face, goes on depositing its own metal", "475 to 500 °C": "growth, with solid C favoured; the co-reactant by itself, from the clean face, goes on depositing its own metal", "525 °C": "growth, off the film's composition, with solid C favoured; the co-reactant by itself, from the clean face, goes on depositing its own metal", "550 to 600 °C": "unlimited growth, off the film's composition, with solid C favoured; the co-reactant by itself, from the clean face, goes on depositing its own metal; the precursor by itself deposits more if its residues can form Ni3C (which is unstable to its elements at 300 °C, and so stands for an impure film)", "625 to 650 °C": "unlimited growth, off the film's composition, with solid C favoured; the precursor by itself deposits more if its residues can form Ni3C (which is unstable to its elements at 300 °C, and so stands for an impure film)"}, "°C": [100, 150, 200, 250, 300, 350, 400], "Ni in a cycle": [0, 0, 0, 0, 0, 0.031, 0.037], "Al in a cycle": [0, 0, 0, 0, 0, 0.032, 0.038], "Ni from the precursor alone, with no sink for its carbon": [0, 0, 0, 0, 0, -0.0076, 0], "Ni from the precursor alone, if its residues can form solids, and its carbon graphite, with no barrier": [0, 0, 0, 0, 0, -0.014, 0.017], "atoms from Al(CH3CH(CH2)CH3)3 alone, in one dose after a long exposure of the clean face": [0.0054, 0.02, 0.059, 0.09, 0.12, 0.16, 0.2], "still_changing_in_the_last_cycle": "350 to 475 °C", "earlier_cycles_that_did_grow_where_the_last_doesn't,_if_ten_or_more": {"400 °C": 45}, "C left in broken ligands by its first dose": [9.6, 12, 12, 12, 12, 12, 12], "at_400_°C_where_the_cycles_give_no_growth": {"left_on_each_nm2": {"C*": 8.8, "Ni*": 1.5, "Al*": 0.69, "CHCHCHCCH*": 0.078}, "most_limiting_step": "CH* + C* → CHC*, in the dose and purge of Al(CH3CH(CH2)CH3)3. Its barrier on the bare face is 2.32 eV. Made ten times faster both ways, it raises the growth a few cycles later from 0.0053 to 0.12, the most of 20 tried that pile up no residue. Over the last 20 of 200 more cycles the mean growth is 0.018 with that haste, and 0.0054 without."}}, "rev-vdW-DF2, if every adsorbate crowds every other": {"50 to 100 °C": "no growth of NiAl; the co-reactant by itself, from the clean face, goes on depositing its own metal", "125 to 450 °C": "no growth of NiAl, with solid C favoured; the co-reactant by itself, from the clean face, goes on depositing its own metal", "475 °C": "growth, with solid C favoured; a dose converts or removes nearly all of the main solid within reach, so the amounts may depend on that assumed depth; the co-reactant by itself, from the clean face, goes on depositing its own metal", "500 °C": "growth, off the film's composition, with solid C favoured; a dose converts or removes nearly all of the main solid within reach, so the amounts may depend on that assumed depth; the co-reactant by itself, from the clean face, goes on depositing its own metal", "525 °C": "unlimited growth, off the film's composition, with solid C favoured; a dose converts or removes nearly all of the main solid within reach, so the amounts may depend on that assumed depth; the co-reactant by itself, from the clean face, goes on depositing its own metal; the precursor by itself deposits more if its residues can form Ni3C (which is unstable to its elements at 300 °C, and so stands for an impure film)", "550 to 625 °C": "unlimited growth, off the film's composition, with solid C favoured; a dose converts or removes nearly all of the main solid within reach, so the amounts may depend on that assumed depth; the co-reactant by itself, from the clean face, goes on depositing its own metal", "650 °C": "unlimited growth, off the film's composition, with solid C favoured; the co-reactant by itself, from the clean face, goes on depositing its own metal"}}, "one_simulated_cycle": {"about": "Cycle 100 of rev-vdW-DF2's simulation at 225 °C, on each nm². Only the largest amounts are given.", "doses": [{"dose": "Ni(CH2CHCH2)Cp", "gases_given_off_less_taken_up": {"Ni(CH2CHCH2)Cp(g)": -0.17, "Al(CH3CH(CH2)CH3)2Cp(g)": 0.083, "H2(g)": 0.018, "CH3C(CH2)CH3(g)": 0.015}, "left_after_its_purge": {"CHCHCH*": 4.6, "Al(CH3CH(CH2)CH3)*": 2.7, "Al*": 0.99, "Al(CH3CH(CH2)CH3)(CH2CHCH2)*": 0.17, "CHCHCHCCH*": 0.079, "Al(CH3CH(CH2)CH3)(Cp)*": 0.067}, "change_in_solids": {"NiAl(s)": 0.19}}, {"dose": "Al(CH3CH(CH2)CH3)3", "gases_given_off_less_taken_up": {"CH3C(CH2)CH3(g)": 0.85, "Al(CH3CH(CH2)CH3)3(g)": -0.52, "H2(g)": 0.42, "Al(CH3CH(CH2)CH3)2(CH2CHCH2)(g)": 0.17, "Al(CH3CH(CH2)CH3)2Cp(g)": 0.086}, "left_after_its_purge": {"CHCHCH*": 4.6, "Al(CH3CH(CH2)CH3)*": 3.2, "Al*": 1.1, "CHCHCHCCH*": 0.079}, "change_in_solids": {"NiAl(s)": -0.034}}]}, "simulated_window_up_to_400_°C": {"rev-vdW-DF2": "none", "r²SCAN+rVV10": "none", "optB88-vdW": "none", "RPBE": "none", "agreement": "No functional has one.", "rev-vdW-DF2, if every adsorbate crowds every other": "none"}}